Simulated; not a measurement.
{"formula": "Sr4PtO6", "space_group": "R-3c", "property": "phonon spectrum", "method": {"name": "harmonic phonons by finite displacements in r²SCAN", "program": "The DFT code for the forces and phonopy 4.13 for the interpolation, with our own scripts for the force constants and sums", "known_error": "In our tests of r²SCAN on insulators without moments, the highest optical frequency at Γ, without any longitudinal shift, was typically 1.3% from the measured one (91 crystals) and the entropy at 298 K 1.2% (62), with nine in ten within about 6 and 4%, but one soft polar mode was 30% too low."}, "notes": ["The force constants are from frozen waves at 4 distinct wavevectors, on a superlattice that is at least 13 Å across.", "The LO–TO splitting is from Born charges and ε∞ found by perturbation theory with r²SCAN.", "The optical frequencies at Γ are without the shift of the longitudinal modes.", "The sums over the modes are given whether or not the crystal survives to each temperature, and leave out anharmonicity and thermal expansion.", "An instability between the calculated wavevectors could be missed, as could a weak one to a uniform strain.", "The Debye temperature is that of a Debye spectrum with the same mean frequency, and can lie far from the usual one, which rests on the sound waves.", "The dispersion's lines are in the reciprocal axes of the conventional cell, and run from Γ up to the wave that doubles the primitive cell. A point with * is interpolated, which is least sure for the lowest branches, and can make a real mode imaginary. At ζ = 0 the longitudinal modes have their shift for that direction.", "Wavevectors q are in the reciprocal axes of the conventional cell.", "The values leave out spin–orbit coupling.", "The remaining notes are on the crystal's structure and ground state.", "In our tests on compounds of Rh, Ir, Pd, Pt or Au with oxygen or a halogen, the gap in r²SCAN was typically 30 to 50% narrower than HSE06's, which may itself be too wide."], "values": {"has_imaginary_modes": false, "highest_frequency_cm-1": 579, "optical_frequencies_at_gamma_cm-1": [82, 82, 105, 105, 105, 112, 112, 114, 122, 124, 124, 128, 128, 129, 147, 154, 158, 158, 160, 167, 167, 179, 179, 193, 197, 197, 222, 223, 225, 253, 253, 274, 289, 289, 306, 306, 314, 334, 334, 348, 348, 375, 375, 375, 375, 376, 390, 405, 405, 434, 442, 457, 457, 462, 492, 510, 510, 527, 527, 541, 541, 552, 564], "highest_longitudinal_frequency_at_gamma_cm-1": 579, "frequencies_at_zone_boundary_cm-1": {"q = (1/2, 0, 1/2)": [58, 58, 70, 70, 104, 104, 111, 111, 116, 116, 118, 118, 120, 120, 126, 126, 135, 135, 145, 145, 168, 168, 171, 171, 181, 181, 187, 187, 204, 204, 230, 230, 260, 260, 270, 270, 301, 301, 325, 325, 326, 326, 359, 359, 363, 363, 387, 387, 388, 388, 402, 402, 447, 447, 471, 471, 485, 485, 517, 517, 535, 535, 559, 559, 560, 560], "q = (0, 1/2, 1)": [70, 71, 87, 88, 92, 99, 99, 107, 108, 109, 121, 122, 122, 132, 135, 136, 140, 142, 150, 155, 159, 168, 169, 171, 171, 172, 179, 186, 198, 203, 214, 226, 245, 262, 271, 293, 300, 304, 311, 325, 341, 343, 344, 349, 373, 381, 382, 384, 388, 388, 404, 411, 441, 442, 463, 471, 486, 507, 512, 524, 537, 542, 549, 555, 562, 567], "q = (0, 0, 3/2)": [98, 98, 98, 98, 100, 100, 107, 107, 107, 107, 113, 113, 122, 122, 122, 122, 146, 146, 157, 157, 157, 157, 166, 166, 166, 166, 173, 173, 203, 203, 227, 227, 260, 260, 260, 260, 312, 312, 334, 334, 334, 334, 356, 356, 356, 356, 389, 389, 390, 390, 390, 390, 443, 443, 502, 502, 502, 502, 520, 520, 546, 546, 546, 546, 558, 558]}, "dispersion_cm-1": {"(ζ, 0, 0)": {"ζ = 0": [0, 0, 0, 82, 82, 105, 105, 110, 112, 112, 114, 122, 124, 124, 128, 129, 142, 147, 154, 158, 158, 160, 167, 173, 179, 193, 197, 197, 211, 222, 223, 225, 253, 253, 274, 289, 289, 306, 314, 316, 334, 342, 348, 348, 375, 375, 375, 375, 376, 390, 405, 407, 434, 442, 457, 462, 492, 492, 510, 527, 527, 541, 541, 552, 564, 579], "ζ = 3/4*": [75, 75, 79, 80, 101, 102, 104, 106, 109, 111, 115, 119, 124, 129, 130, 132, 140, 146, 152, 153, 162, 162, 166, 171, 174, 175, 182, 182, 202, 203, 216, 227, 247, 260, 267, 284, 299, 315, 317, 329, 331, 340, 352, 359, 361, 366, 385, 387, 390, 390, 403, 408, 437, 444, 470, 477, 491, 508, 518, 518, 537, 540, 548, 555, 561, 564], "ζ = 3/2": [70, 71, 87, 88, 92, 99, 99, 107, 108, 109, 121, 122, 122, 132, 135, 136, 140, 142, 150, 155, 159, 168, 169, 171, 171, 172, 179, 186, 198, 203, 214, 226, 245, 262, 271, 293, 300, 304, 311, 325, 341, 343, 344, 349, 373, 381, 382, 384, 388, 388, 404, 411, 441, 442, 463, 471, 486, 507, 512, 524, 537, 542, 549, 555, 562, 567]}, "(ζ, ζ, 0)": {"ζ = 0": [0, 0, 0, 82, 82, 105, 105, 110, 112, 112, 114, 122, 124, 124, 128, 129, 142, 147, 154, 158, 158, 160, 167, 173, 179, 193, 197, 197, 211, 222, 223, 225, 253, 253, 274, 289, 289, 306, 314, 316, 334, 342, 348, 348, 375, 375, 375, 375, 376, 390, 405, 407, 434, 442, 457, 462, 492, 492, 510, 527, 527, 541, 541, 552, 564, 579], "ζ = 1/3*": [55, 63, 75, 90, 93, 96, 103, 108, 111, 115, 119, 119, 122, 123, 130, 137, 140, 143, 145, 161, 164, 164, 167, 170, 176, 178, 185, 189, 204, 206, 218, 226, 246, 262, 266, 293, 303, 304, 312, 319, 337, 340, 345, 355, 370, 372, 380, 385, 386, 392, 399, 410, 440, 452, 464, 474, 484, 490, 515, 522, 536, 540, 548, 553, 565, 570], "ζ = 1/2": [70, 71, 87, 88, 92, 99, 99, 107, 108, 109, 121, 122, 122, 132, 135, 136, 140, 142, 150, 155, 159, 168, 169, 171, 171, 172, 179, 186, 198, 203, 214, 226, 245, 262, 271, 293, 300, 304, 311, 325, 341, 343, 344, 349, 373, 381, 382, 384, 388, 388, 404, 411, 441, 442, 463, 471, 486, 507, 512, 524, 537, 542, 549, 555, 562, 567]}, "(0, 0, ζ)": {"ζ = 0": [0, 0, 0, 82, 82, 105, 105, 105, 112, 112, 114, 124, 124, 128, 128, 128, 142, 147, 154, 158, 158, 160, 167, 167, 179, 179, 193, 197, 197, 222, 225, 248, 253, 253, 275, 289, 289, 306, 306, 314, 334, 334, 348, 348, 375, 375, 375, 375, 376, 405, 405, 413, 434, 457, 457, 462, 492, 510, 510, 527, 527, 541, 541, 552, 564, 567], "ζ = 3/4*": [59, 59, 90, 90, 95, 95, 104, 104, 110, 110, 112, 121, 121, 124, 134, 134, 139, 142, 156, 156, 158, 158, 162, 171, 171, 182, 189, 189, 193, 207, 221, 231, 253, 253, 276, 276, 292, 319, 319, 320, 339, 339, 354, 354, 365, 365, 383, 383, 398, 398, 399, 408, 437, 438, 466, 466, 491, 513, 513, 526, 526, 549, 552, 552, 557, 559], "ζ = 3/2": [98, 98, 98, 98, 100, 100, 107, 107, 107, 107, 113, 113, 122, 122, 122, 122, 146, 146, 157, 157, 157, 157, 166, 166, 166, 166, 173, 173, 203, 203, 227, 227, 260, 260, 260, 260, 312, 312, 334, 334, 334, 334, 356, 356, 356, 356, 389, 389, 390, 390, 390, 390, 443, 443, 502, 502, 502, 502, 520, 520, 546, 546, 546, 546, 558, 558]}}, "density_of_states": {"bin_width_cm-1": 40, "percent_of_modes": [0, 4, 14, 13, 12, 5, 5, 6, 7, 10, 3, 5, 5, 8, 3]}, "mean_frequency_cm-1": 279, "mean_frequency_by_element_cm-1": {"Sr": 147, "Pt": 188, "O": 383}, "debye_temperature_of_the_mean_frequency_K": 536, "widest_gap_cm-1": 21, "branch_groups": [{"branches": 52, "range_cm-1": [0, 413], "kinetic_energy_percent": {"Sr": 46, "O": 44, "Pt": 10}}, {"branches": 14, "range_cm-1": [434, 579], "kinetic_energy_percent": {"O": 94}}], "zero_point_energy_meV_per_atom": 51.9, "vibrational_free_energy_meV_per_atom": {"50 K": 52, "100 K": 50, "200 K": 37, "298 K": 17, "600 K": -86, "1000 K": -280}, "vibrational_entropy_J_per_K_mol_atoms": {"50 K": 1.8, "100 K": 6.7, "200 K": 16.4, "298 K": 24.2, "600 K": 40.0, "1000 K": 52.4}, "isochoric_heat_capacity_J_per_K_mol_atoms": {"50 K": 4.2, "100 K": 10.3, "200 K": 17.7, "298 K": 20.9, "600 K": 23.8, "1000 K": 24.5}, "isochoric_specific_heat_at_298_K_J_per_g_K": 0.359, "mean_on_site_force_constant_N_per_m": {"Sr": 129, "Pt": 610, "O": 152}, "rms_displacement_along_one_axis_at_298_K_Å": {"Sr": 0.08, "Pt": 0.057, "O": 0.085}, "rms_displacement_along_one_axis_at_0_K_Å": {"Sr": 0.039, "Pt": 0.026, "O": 0.057}, "rms_displacement_by_axis_at_298_K_Å": {"Sr": {"c": 0.077, "perpendicular to c": 0.081}, "Pt": {"c": 0.055, "perpendicular to c": 0.058}, "O": {"c": 0.08, "perpendicular to c": 0.087}}}, "structure": {"cell": {"a": 9.749, "c": 11.913}, "sites": [["Sr", "6a", 0, 0, 0.25], ["Sr", "18e", 0.368, 0, 0.25], ["Pt", "6b", 0, 0, 0], ["O", "36f", 0.0272, 0.1852, 0.4]], "relaxed_in": "r²SCAN", "starting_structure": "a measured one from the Crystallography Open Database"}, "ground_state": {"method": "r²SCAN", "program": "dft", "energy_above_hull_meV_per_atom": 0, "magnetic_order": "none"}, "notes_on_the_results": {"notes": ["The zone's boundary is listed only where a wave doubles the cell. The softest mode there has 69% of its kinetic energy on Sr, 19% on Pt and 12% on O, and moves the atoms mostly perpendicular to c. Sr moves furthest."]}, "run_times": {"this_property": ["r²SCAN single point (22 atoms, 4×4×4 k-mesh): 16 s on 4 vCPUs (AMD EPYC).", "r²SCAN single point, 56 runs: from 13 s (22 atoms, 4×4×4 k-mesh) to 49 s (44 atoms, 32 k-points) on 16 vCPUs (AMD EPYC), summing to 28 min.", "r²SCAN DFPT permittivity and Born charges with their ground state (22 atoms, 54 k-points, further k-points of its own for the field's response): 17 s on 16 vCPUs (AMD EPYC).", "phonopy, phonon spectrum and thermal properties from given force constants (22 atoms): 6 s on 4 vCPUs (Intel Xeon).", "phonopy, phonon density of states from given force constants (22 atoms): 2 s on 4 vCPUs (Intel Xeon).", "phonopy, phonon dispersion from given force constants (22 atoms): 2 s on 4 vCPUs (Intel Xeon).", "Together these used 7.7 vCPU-hours."]}}